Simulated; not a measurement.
{"formula": "C11H14N2O3Pt", "space_group": "P-1", "property": "relaxed structure and formation energy", "method": {"name": "r²SCAN+rVV10", "program": "dft", "known_error": "On molecular and organic crystals with hydrogen in our tests, none with a Hubbard U, it put 14 formation energies 0.1 eV per atom below their measured enthalpies, and made volumes 5% too small, on average. Its competing phases and elements may have used any of our builds. Put on one zero, their energies agreed within 0.13 meV per atom in nine of ten, but about one magnetic run in fifty ended in another state."}, "notes": ["The values with spin–orbit coupling rest on a further run, with no atom moved. All the others leave it out.", "The hull is built from a list of measured and predicted phases of these elements, in the same method. Most of those were relaxed by a learned potential and then loosely by DFT, which in a few left the potential's cell as it was.", "In our tests the cohesive energies of 22 transition metals missed by 0.4 eV per atom on average, and a compound carries its elements' errors in proportion.", "The formation energy leaves out zero-point energy, which matters with so much hydrogen.", "The cohesive energy is relative to free atoms, and not to free molecules.", "An organic compound can lie far above the hull and still keep, since its bonds change only over high barriers.", "The groups are judged by their atoms' distances, and leave out bonds to metals.", "A label such as N1 counts that element's sites, in the structure's order.", "The formation energy is relative to N₂ molecules, H₂ molecules, fcc Pt, graphite and O₂ molecules.", "Our list of phases has no other structure of this formula, so none was compared."], "caution": "Some of these results are doubtful; see the notes after them.", "structure": {"cell": {"a": 7.105, "b": 9.125, "c": 9.878, "alpha": 83.74, "beta": 75.94, "gamma": 68.97}, "sites": [["N", "2i", 0.0778, 0.3896, 0.2408], ["N", "2i", 0.1597, 0.5966, 0.0562], ["H", "2i", 0.0623, 0.9456, 0.6637], ["H", "2i", 0.1262, 0.0851, 0.5362], ["H", "2i", 0.0759, 0.6308, 0.5817], ["H", "2i", 0.1192, 0.8609, 0.3545], ["H", "2i", 0.1092, 0.8279, 0.9922], ["H", "2i", 0.2547, 0.0909, 0.1959], ["H", "2i", 0.2873, 0.1249, 0.0123], ["H", "2i", 0.3471, 0.7657, 0.7634], ["H", "2i", 0.4135, 0.1747, 0.4369], ["H", "2i", 0.4818, 0.1212, 0.0971], ["H", "2i", 0.4813, 0.1387, 0.6011], ["H", "2i", 0.4643, 0.2754, 0.8707], ["H", "2i", 0.4646, 0.5174, 0.3015], ["H", "2i", 0.4237, 0.7334, 0.5259], ["Pt", "2i", 0.0479, 0.3633, 0.7446], ["C", "2i", 0.0433, 0.0695, 0.6425], ["C", "2i", 0.1215, 0.1332, 0.7445], ["C", "2i", 0.1919, 0.7069, 0.9622], ["C", "2i", 0.2123, 0.3276, 0.1295], ["C", "2i", 0.2553, 0.3673, 0.5722], ["C", "2i", 0.2559, 0.4428, 0.0233], ["C", "2i", 0.3148, 0.1562, 0.1079], ["C", "2i", 0.3257, 0.6702, 0.8329], ["C", "2i", 0.3896, 0.3989, 0.8942], ["C", "2i", 0.4449, 0.228, 0.5193], ["C", "2i", 0.428, 0.5138, 0.7985], ["O", "2i", 0.0351, 0.2912, 0.3466], ["O", "2i", 0.2154, 0.0411, 0.8263], ["O", "2i", 0.2455, 0.4941, 0.5075]], "relaxed_in": "r²SCAN+rVV10", "before_relaxation": {"source": "a measured one from the Crystallography Open Database", "space_group": "P-1", "cell": {"a": 7.657, "b": 9.339, "c": 9.638, "alpha": 82.94, "beta": 76.34, "gamma": 67.26}, "sites": [["N", "2i", 0.0724, 0.392, 0.2369], ["N", "2i", 0.1612, 0.5928, 0.0524], ["H", "2i", 0.0595, 0.9655, 0.6853], ["H", "2i", 0.0627, 0.1025, 0.5685], ["H", "2i", 0.065, 0.641, 0.599], ["H", "2i", 0.1188, 0.8713, 0.301], ["H", "2i", 0.1279, 0.8067, 0.9766], ["H", "2i", 0.2667, 0.1027, 0.2011], ["H", "2i", 0.2933, 0.1258, 0.0311], ["H", "2i", 0.355, 0.7416, 0.7667], ["H", "2i", 0.3881, 0.1616, 0.4682], ["H", "2i", 0.4538, 0.1317, 0.1083], ["H", "2i", 0.4605, 0.1514, 0.6132], ["H", "2i", 0.4626, 0.288, 0.8777], ["H", "2i", 0.4695, 0.5217, 0.2841], ["H", "2i", 0.4721, 0.7509, 0.5225], ["Pt", "2i", 0.0471, 0.3642, 0.7538], ["C", "2i", 0.022, 0.0782, 0.67], ["C", "2i", 0.118, 0.1364, 0.7575], ["C", "2i", 0.1981, 0.7001, 0.9567], ["C", "2i", 0.2098, 0.3289, 0.1321], ["C", "2i", 0.2482, 0.3606, 0.581], ["C", "2i", 0.2588, 0.4401, 0.0233], ["C", "2i", 0.315, 0.1575, 0.1168], ["C", "2i", 0.3324, 0.6624, 0.8317], ["C", "2i", 0.396, 0.395, 0.8976], ["C", "2i", 0.4212, 0.2184, 0.5306], ["C", "2i", 0.435, 0.5073, 0.8013], ["O", "2i", 0.0227, 0.2954, 0.3437], ["O", "2i", 0.2238, 0.0415, 0.829], ["O", "2i", 0.2461, 0.4831, 0.5143]]}}, "values": {"formation_energy_eV_per_atom": -0.184, "energy_above_hull_meV_per_atom": 245, "cohesive_energy_eV_per_atom": 4.76, "band_gap_eV": 1.58, "gap_is_direct": false, "least_direct_gap_eV": 1.6, "density_g_per_cm3": 2.39, "volume_Å3_per_atom": 9.35, "magnetic_order": "none", "formation_energy_with_spin_orbit_eV_per_atom": -0.182, "band_gap_with_spin_orbit_eV": 1.55, "least_direct_gap_with_spin_orbit_eV": 1.58, "covalent_groups_of_non_metals_per_formula_unit": {"C7H8N2O": 1, "C2H3O": 2}, "dimensions_of_bonding": 0, "is_polar": false, "nearest_neighbours_Å": {"H–O": 1.03, "H–C": 1.08, "C–O": 1.23, "N–C": 1.3, "Pt–C": 1.97}, "neighbours": {"N1": "1 C at 1.30 Å, 1 O at 1.35 Å (C–N–O 118°) and 1 Pt at 2.11 Å", "N2": "2 C at 1.34 and 1.36 Å (119° apart) and 1 Pt at 2.13 Å", "H1, H2, H4, H5, H6, H7, H8, H9, H10, H11, H12, H13 and H14": "1 C at 1.08 to 1.10 Å", "H3": "1 O at 1.03 Å, facing 1 O at 1.50 Å (O–H···O 167°)", "Pt": "2 C at 1.97 Å and 2 N at 2.11 and 2.13 Å [PtC₂N₂ square, angles 76 to 98°]", "C1, C7 and C10": "3 H at 1.09 to 1.10 Å and 1 C at 1.48 to 1.51 Å", "C2 and C5": "1 O at 1.23 to 1.25 Å, 1 C at 1.51 Å (O–C–C 116 to 119°) and 1 Pt at 1.97 Å", "C3": "1 H at 1.08 Å, 1 N at 1.34 Å and 1 C at 1.39 Å (N–C–C 122°)", "C4 and C6": "1 N at 1.30 to 1.36 Å and 2 C at 1.39 to 1.48 Å", "C8, C9 and C11": "1 H at 1.08 to 1.09 Å and 2 C at 1.39 Å (C–C–C 119 to 120°)", "O1": "1 H at 1.03 Å and 1 N at 1.35 Å", "O2 and O3": "1 C at 1.23 to 1.25 Å"}, "lowest_mixture_of_other_formulas": [{"formula": "NH3·H2O", "space_group": "Pbca", "share_of_atoms": 0.452, "formation_energy_eV_per_atom": -0.675}, {"formula": "C", "share_of_atoms": 0.339}, {"formula": "H2O", "space_group": "R-3", "share_of_atoms": 0.097, "formation_energy_eV_per_atom": -1.067, "structure_is_from": "the Materials Project"}, {"formula": "CH4", "space_group": "I-43m", "share_of_atoms": 0.081, "formation_energy_eV_per_atom": -0.258, "structure_is_from": "the Materials Project"}, {"formula": "Pt", "share_of_atoms": 0.032}], "energy_above_that_mixture_meV_per_atom": 245}, "measured": ["Measured at 200 K: a = 7.657 Å, b = 9.339 Å, c = 9.638 Å, α = 82.94°, β = 76.34° and γ = 67.26° (Kluge et al., Organometallics, 2013; COD 4081933). The relaxed volume is 6.1% smaller. In the measured cell, the relaxed fractional coordinates put every atom but H within 0.28 Å of its measured place, and every H within 0.52 Å. A measured place of H is often rough, above all where it was found with X-rays, which hardly see H and put it too near the atom that it is bonded to."], "notes_on_the_results": {"notes": ["DFT reaches this structure both by itself and after a learned potential has taken the relaxation's first steps. No distortion of lower symmetry was looked for, except any that an order of spins or orbitals brings, so the crystal may be unstable against one.", "Its volume ends 6% smaller and its cell's a ends 7% shorter than in the measured structure from which it began. The calculation leaves out thermal and zero-point expansion.", "The strongest bonds, judged by their lengths, form separate PtC₁₁O₃N₂H₁₄ groups, and the shortest contact between those is H–O at 2.28 Å. Between atoms other than H it is C–O at 3.19 Å.", "No moments survive from a start with parallel spins.", "The band gap is indirect, from a point near k = (−0.39, 0.12, 0.1) to the zone-boundary point k = (0, 0, 0.5). The least direct gap lies at the zone-boundary point k = (0, 0, 0.5). Here k is in the reciprocal axes of the conventional cell.", "In our tests on crystals of molecules, so narrow a gap in r²SCAN+rVV10 was typically 25 to 40% narrower than HSE06's."]}, "run_times": {"relaxation_and_ground_state": ["The learned potential PET-MAD, first guess at the structure, which DFT may not use (62 atoms): 42 s on 4 vCPUs (AMD EPYC).", "r²SCAN+rVV10 single point, 3 runs (62 atoms): from 9 s (12 k-points) to 23 s (18 k-points, spin-polarised) on 16 vCPUs (Intel Xeon), summing to 54 s.", "r²SCAN+rVV10 relaxation, 5 runs (62 atoms): from 8 s (18 k-points, 2 steps) to 39 s (12 k-points, 15 steps) on 16 vCPUs, summing to 2.1 min.", "r²SCAN+rVV10 single point with band energies, 2 runs (62 atoms, 18 k-points): 19 s (bands at 22 k-points) and 29 s (bands at 107 k-points) on 16 vCPUs (AMD EPYC).", "r²SCAN+rVV10+SOC single point with band energies (62 atoms, 12 k-points, bands at 15 k-points): 30 s on 16 vCPUs (Intel Xeon).", "Together these used 72 vCPU-minutes."]}}